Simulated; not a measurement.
{"formula": "SrCa3Ag4", "space_group": "Pmm2", "property": "Bader charges", "method": {"name": "r²SCAN, with Bader's analysis of the density", "program": "our DFT code", "known_error": "In our tests on over 100 crystals, our DFT code's and VASP's mean charges of an element differed by 0.01 e in the median, and by about 0.3 e at most, in perchlorates, where our DFT code's match a calculation with all the electrons."}, "notes": ["Sites are numbered by element in the order of the structure's list, and are given only where an element's atoms differ by 0.05 e or more.", "A Bader charge is not an oxidation state: in a salt it's usually smaller, and in an alloy it also counts how the atoms share the space.", "Our own script averages the atoms' charges, and gives any maximum of the density on a bond between two like atoms of a non-metal or metalloid to those atoms.", "Electrons between the atoms, as in an electride, count as an atom's unless the density has a maximum there."], "values": {"mean_charges_e": {"Sr": 1.3, "Ca": 1.35, "Ag": -1.33}, "charges_of_unlike_sites_e": {"Ag1": -1.37, "Ag2": -1.37, "Ag3": -1.3, "Ag4": -1.29}, "mean_basin_volumes_Å3": {"Sr": 22.1, "Ca": 16.7, "Ag": 38.0}}, "structure": {"cell": {"a": 4.178, "b": 4.676, "c": 11.474}, "sites": [["Sr", "1a", 0, 0, 0], ["Ca", "1b", 0, 0.5, 0.2919], ["Ca", "1c", 0.5, 0, 0.5037], ["Ca", "1d", 0.5, 0.5, 0.7757], ["Ag", "1a", 0, 0, 0.7104], ["Ag", "1b", 0, 0.5, 0.5686], ["Ag", "1c", 0.5, 0, 0.2255], ["Ag", "1d", 0.5, 0.5, 0.0811]], "relaxed_in": "r²SCAN", "starting_structure": "a calculated one from the Materials Project"}, "ground_state": {"method": "r²SCAN", "program": "our DFT code", "energy_above_hull_meV_per_atom": 9, "magnetic_order": "none"}, "run_times": {"this_property": ["Our DFT code, r²SCAN single point with Bader charges (8 atoms, 432 k-points): 58 s on 4 vCPUs (AMD EPYC)."]}}